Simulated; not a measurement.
{"formula": "NaSc3Br8", "space_group": "Cmc2_1", "property": "altermagnetism and spin splitting", "method": {"name": "r²SCAN+rVV10", "program": "dft", "known_error": "Its classing of a given order agreed with a second analysis for all 137 antiferromagnets in our tests, so it is as sure as the calculated order and structure."}, "notes": ["These values belong to the calculated collinear order, which may well not be the real one, and another order would have others.", "The remaining notes are on the crystal's structure and ground state.", "Without a U, the gap in r²SCAN+rVV10 of a compound with moments on an open d shell can be several times too narrow.", "r²SCAN+rVV10 can choose the wrong magnetic order, or give one to a crystal that really has none."], "caution": "The crystal's structure or ground state is in some doubt; see the notes after the results.", "structure": {"cell": {"a": 7.769, "b": 13.013, "c": 13.341}, "sites": [["Na", "4a", 0, 0.157, 0], ["Sc", "4a", 0, 0.3115, 0.2585], ["Sc", "8b", 0.2417, 0.0898, 0.2614], ["Br", "4a", 0, 0.0036, 0.6493], ["Br", "4a", 0, 0.155, 0.3952], ["Br", "4a", 0, 0.3362, 0.8749], ["Br", "4a", 0, 0.4991, 0.1471], ["Br", "8b", 0.2352, 0.4148, 0.3724], ["Br", "8b", 0.2491, 0.2505, 0.6358]], "relaxed_in": "r²SCAN+rVV10", "starting_structure": "a calculated one from the Alexandria database"}, "values": {"is_altermagnet": false, "largest_spin_moment_within_a_sphere_μB": 0.46, "best_other_order_less_best_altermagnet_meV_per_magnetic_atom": -1.1}, "ground_state": {"method": "r²SCAN+rVV10", "program": "dft", "energy_above_hull_meV_per_atom": 11, "magnetic_order": "antiferromagnetic", "kind_of_order_is_decided_in_this_method": false}, "notes_on_the_results": {"notes": ["In the calculated order, spins are parallel out to 4.01 Å, and opposed in all of the Sc1–Sc2 pairs at 4.14 Å. An element's sites are numbered as they come in the structure. The real crystal's pattern can be another.", "It isn't an altermagnet, since a translation takes one spin's atoms to the other's, which makes the two spins' bands the same at every k-point. Of the orders that were searched, the best altermagnet lies 1.1 meV per Sc higher. That compares the best order of each sort on the structure and k-points of the search's rougher runs, and so leaves out what each gains by relaxing.", "The remaining notes are on the crystal's structure and ground state.", "The crystal's relaxation began in space group P6_3mc with 24 atoms in the primitive cell, and didn't keep that symmetry.", "Against the structure on which the magnetic orders were first compared, the lowest one's relaxation strains the crystal by up to 2.0% and shifts atoms by up to 0.23 Å."]}}